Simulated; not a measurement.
{"step": "AlH(CH3)2* → Al(CH3)2* + H*", "covered_by": "Me-amd*, 4 in the cell, or 2.2 a nm²", "abbreviations": {"Me-amd": "N,N'-dimethylacetamidinate, C4H9N2"}, "face": "θ-CuAl₂(001)", "about": "Part of a network of reactions for the thermal atomic layer deposition of CuAl2 on itself. The slab was cut from the crystal at rev-vdW-DF2's lattice (a = 6.044, c = 4.870 Å), and is 7.1 Å thick, with its lowest 55% of atoms held and Al outermost. In rev-vdW-DF2 it had the lowest surface energy of 29 endings of 9 low-index faces that aren't polar, each in its smallest cell, at chemical potentials midway between those of the film's equilibria with its two neighbouring solids. In rev-vdW-DF2's tests of this slab with Cl, CO and an adatom, a finer k-mesh than the energies' moved an energy of adsorption by up to 0.07 eV (5.8%), a wider cell (where the site was the same) by 0.02 eV (1.8%), and more held layers by 0.10 eV (8.0%), where the percentages are of those energies' mean size. The film is taken to be this form of the crystal, though it may grow in another, or be amorphous.", "method": "Plane-wave PAW DFT in our DFT code. rev-vdW-DF2 made the structures and vibrations, from starts that learned potentials proposed, and r²SCAN+rVV10, optB88-vdW and RPBE are single points on those structures. optB88-vdW is close kin to rev-vdW-DF2, so their agreement shows little. RPBE has no dispersion, so it binds large fragments too weakly, to the slab and to each other. A star marks what is adsorbed. Energies are electronic, with no zero-point energy unless they say so. PET-MAD ran with D3 dispersion. The slab is Al80Cu30, with its lowest 60 atoms held, in a cell of 1.83 nm² by 25 Å, with a dipole correction. Its k-mesh is 2×2 shifted for structures and 3×3 for energies, which are extrapolated from a Gaussian smearing of 0.2 eV. Each energy had a search for lower electronic states. rev-vdW-DF2's also tested for a magnet, and the other methods have spin only where it found one. In a bond or a structure the slab's atoms are marked (s) and the layer's (l), and z is from the slab's highest atom under the layer alone. Atoms count as bonded within 1.22 times the sum of their covalent radii plus 0.1 Å, and hollows of different stacking aren't told apart. Wavenumbers are with the slab held still, so by the reduced mass the stretch of a bond to one of its atoms is too low, by up to about half where that atom is much the lighter. The layer is held still too, so the stretch of a heavy atom's bond to one of its light atoms can be several times too low. The layer's copies are spectators, and whatever the equation names is added to them. Every structure has that same count, which stay whole on the slab but are arranged anew, and its energy is taken against the layer alone, as its own search arranged it, which needn't be the lowest way. What is added can squeeze the spectators into the rest of a small cell, which can cost more than on a wide face at this coverage. Only a metal atom that is added, bare or in a complex, may bond to spectators, and not if one of its ligands is their like. Any other bond to one counts as another species, and so as another step. Whether such a layer would form, or last at a process's temperature, isn't tested here. Each reactant and product is at its lowest found, in a cell of its own with the whole layer. But AlH(CH3)2* was sought by landing the free molecule, so a lower form may lie behind a barrier. A path may pass through such a form, and the values still count from the given one.", "the_layer_alone_in_rev-vdW-DF2": {"copies_by_their_bonds": {"N to 1 Al (×2)": 4}}, "search": "The learned potential PET-MAD began 18 scans and 40 guesses with the bonds half made, tried tops in 64 further arrangements of the spectators, and refined the lowest. DFT tried 3 of its lowest paths, and a lower one may exist. Moves between sites, of the spectators too, are taken to be faster than the step.", "known_errors": ["Against 15 barriers of small molecules on Ru, Rh, Ir and NiAl, derived from measurements (three are those of functionals that match molecular beams, one of them RPBE), the mean absolute error was 0.41 eV (46% of the mean size) in rev-vdW-DF2, 0.50 (55%) in r²SCAN+rVV10, 0.35 (39%) in optB88-vdW and 0.16 (18%) in RPBE. On average rev-vdW-DF2 put the 7 from the gas 0.56 eV (77%) too low, the 5 splittings on the surface 0.29 eV (31%) too low and the 3 recombinations 0.28 eV (22%) too high. In rev-vdW-DF2, 29 differences between them of over 0.2 eV (0.87 on average) were 58% off, and 86% had the right sign. So rev-vdW-DF2 missed our pass mark (0.2 eV and 25%, with differences under 50% off and 85% right in sign). RPBE met it. Trends between faces are barely tested. No measured case had a halogen, a precursor or a large ligand, or was on Mo or a silicide.", "In all 26 whole reactions that were checked against tabulated enthalpies (of metal halides, carbonyls and RuO₄), all four methods put the way from the gaseous precursor to the film too far uphill, by a mean 1.6 to 1.9 eV a molecule (47% to 57% of the mean size). Their spread doesn't show this error, and how it's shared among the steps is unknown.", "That check is of clean faces. Among spectators only two values were checked, water's binding among O on Ru and CO's barrier to burning among O on Rh (with 0.44 of a layer, against the measured 0.5), and the mean absolute error was 0.18 eV (20% of the mean size) in rev-vdW-DF2, 0.33 (37%) in r²SCAN+rVV10, 0.18 (21%) in optB88-vdW and 0.27 (30%) in RPBE. These are too few for a pass.", "A lower arrangement may exist. A fragment that is no step's reactant has seldom had such a start.", "Of 161 random states and tops on covered faces, a search twice as long from another seed found one lower by over 0.1 eV for 29 (18%), by 1.12 eV at most, and only a higher one for 25. It found one for 1 of the 2 that had none.", "In 14 random cases with no spin in the narrower cells, VASP's r²SCAN+rVV10 gave the saddles' heights over their two ends within 0.008 eV of this program's on average (1.0% of their mean size), and 0.04 eV at worst."], "outcome": "The top is a saddle that was converged on DFT's forces, with a negative curvature along its mode. DFT relaxations from its two sides gave the structures before and after it. Those could stop at 0.05 eV/Å, so either may be a shelf and no true minimum.", "top_above_the_reactants_eV": {"covered": {"rev-vdW-DF2": 0.56, "r²SCAN+rVV10": 0.7, "optB88-vdW": 0.56, "RPBE": 0.57, "range": "0.14 eV, 23% of their mean size (0.14 eV without RPBE)"}, "clean": {"rev-vdW-DF2": 0.45, "r²SCAN+rVV10": 0.61, "optB88-vdW": 0.43, "RPBE": 0.4}}, "top_above_the_free_molecule_eV": {"covered": {"rev-vdW-DF2": -1.45, "r²SCAN+rVV10": -1.52, "optB88-vdW": -1.59, "RPBE": -0.24, "range": "1.35 eV, 112% of their mean size (0.14 eV without RPBE)", "signs": "agree"}, "clean": {"rev-vdW-DF2": -1.08, "r²SCAN+rVV10": -1.1, "optB88-vdW": -1.13, "RPBE": -0.57}}, "top_above_the_products_eV": {"covered": {"rev-vdW-DF2": 0.07, "r²SCAN+rVV10": 0.08, "optB88-vdW": 0.15, "RPBE": 0.05, "range": "0.10 eV, of values near zero (0.08 eV without RPBE)"}, "clean": {"rev-vdW-DF2": 0.02, "r²SCAN+rVV10": 0.18, "optB88-vdW": -0.04, "RPBE": -0.1}}, "reaction_energy_eV": {"covered": {"r²SCAN+rVV10": 0.61, "optB88-vdW": 0.41, "RPBE": 0.51, "signs": "agree"}, "clean": {"rev-vdW-DF2": 0.43, "r²SCAN+rVV10": 0.43, "optB88-vdW": 0.48, "RPBE": 0.51}}, "rise_of_the_top_from_the_clean_face_eV": {"rev-vdW-DF2": -0.37, "r²SCAN+rVV10": -0.42, "optB88-vdW": -0.45, "RPBE": 0.33, "range": "0.78 eV, 199% of their mean size (0.08 eV without RPBE)", "signs": "differ, but only by RPBE's"}, "entrance": "PET-MAD pressed the molecule through the layer onto the slab and lifted it off in several ways, and DFT relaxed only the highest point of the lowest one or two, with the height of its centre held and springs that keep its bonds from stretching far, which can raise it. A point whose layer then moved by over 0.8 Å is passed over, so the easiest way in may be lower. It lay 6.4 Å from the slab, and at -0.28 eV against the free molecule in rev-vdW-DF2. So no clear barrier over the gas was seen, but the potential may hide one further in.", "rates": {"about": "By transition-state theory, at kT/h over the highest in free energy of the top and the two sides, with no tunnelling, diffusion or count of equivalent paths. Where two fragments meet, a constant is per site, and is to be multiplied by both coverages. The adsorbate's atoms vibrate harmonically on a rigid slab, with imaginary modes and those under 50 cm⁻¹ raised to that, which understates the entropy of what is loosely bound. They leave out the layer's own vibrations and the entropy of its arrangements.", "°C": [200, 300, 400], "forward": {"rev-vdW-DF2_zero_point_change_to_the_top_eV": -0.05, "rev-vdW-DF2_prefactor_over_the_top_at_300_°C_per_s": "4.3e+12", "log10_rate_constant_per_s": {"rev-vdW-DF2": [7.1, 8.1, 8.8], "r²SCAN+rVV10": [5.7, 6.9, 7.8], "optB88-vdW": [7.1, 8.1, 8.8], "RPBE": [7.0, 8.1, 8.8], "range": [1.4, 1.2, 1.0], "range_without_RPBE": [1.4, 1.2, 1.0]}}, "backward": {"rev-vdW-DF2_zero_point_change_to_the_top_eV": 0.01, "rev-vdW-DF2_prefactor_over_the_top_at_300_°C_per_s": "9.9e+11", "log10_rate_constant_per_s": {"rev-vdW-DF2": [11.2, 11.3, 11.4], "r²SCAN+rVV10": [11.1, 11.2, 11.3], "optB88-vdW": [10.3, 10.6, 10.8], "RPBE": [11.4, 11.5, 11.5], "range": [1.1, 0.9, 0.7], "range_without_RPBE": [0.9, 0.7, 0.6]}}, "from_the_gas": {"about": "Of an ideal gas that is trapped at every collision, and then either leaves or takes this step, on 15 sites a nm². It assumes a free way to where the path begins, which may be a ready hole in the layer, so the real chance may be orders of magnitude lower.", "collisions_per_site_and_s_at_10_Pa": [11000.0, 9600.0, 8900.0], "log10_chance_per_collision_if_the_way_in_is_free": {"rev-vdW-DF2": [0.0, 0.0, 0.0], "r²SCAN+rVV10": [0.0, 0.0, 0.0], "optB88-vdW": [0.0, 0.0, 0.0], "RPBE": [-3.4, -3.7, -3.9], "range": [3.4, 3.7, 3.9], "range_without_RPBE": [0.0, 0.0, 0.0]}}}, "in_rev-vdW-DF2": {"apart": {"AlH(CH3)2*": "Al to 3 Al; H to 1 Al", "Al(CH3)2*": "Al to 2 Al", "H*": "H to 1 Al"}, "along_the_path": {"before": {"eV_against_the_top_on_the_structures_mesh": -0.59, "parting_Al1–H10_Å": 1.73, "bonded": "Al to 3 Al; H to 1 Al"}, "top": {"eV_against_the_top_on_the_structures_mesh": 0.0, "parting_Al1–H10_Å": 2.6, "bonded": "Al to 3 Al; H to 1 Al"}, "after": {"eV_against_the_top_on_the_structures_mesh": -0.03, "parting_Al1–H10_Å": 3.16, "bonded": "Al to 3 Al; H to 1 Al"}}, "at_the_top": {"bonds_to_the_slab_Å": {"Al1–Al(s)": [2.75, 2.79, 2.96], "H10–Al(s)": [1.65]}, "own_bonds_Å": {"Al1–C2": 2.0, "Al1–C6": 2.0}, "bader_charge_e": -0.82, "bader_charges_e": {"Al1": 1.38, "C2": -0.67, "C6": -0.68}, "work_function_eV": {"the_layer_alone": 2.29, "with_it": 2.56}, "wavenumbers_cm-1": "108i 85 107 124 132 156 171 190 213 427 529 541 570 587 615 630 721 1128 1136 1384 1392 1395 1406 1552 2901 2913 2976 2986 3009 3011", "to_the_nearest_spectators_Å": ["H9–H(l) 2.38", "H4–H(l) 2.39", "H8–H(l) 2.45"], "structure_Å": "Al1 0.00 0.00 1.89; C2 0.78 1.40 3.09; H3 1.64 0.93 3.59; H4 1.12 2.32 2.60; H5 0.05 1.67 3.88; C6 -0.34 -1.66 2.96; H7 0.64 -2.09 3.22; H8 -0.93 -2.44 2.45; H9 -0.85 -1.39 3.90; H10 2.46 -0.78 1.57; Al(s) 0.01 -1.41 -0.46; Al(s) -2.07 0.75 -0.08; Al(s) 0.89 1.22 -0.45; Al(s) 3.01 -0.95 0.02; H(l) -3.17 -1.62 3.42; H(l) 2.45 4.22 3.19; H(l) -0.34 -4.64 3.34"}}, "notes": ["Some of the clean face's values are from a cell of another width.", "Where a top lies below the reactants or the products, the barrier is only the rise to the higher of those."], "run_times": ["a search for a fragment's layers with the learned potential PET-MAD (230 atoms): 6,052 s on 16 vCPUs (AMD EPYC).", "anneals by molecular dynamics, and relaxations with a learned potential, and not DFT (170 atoms): 183 s on one shared H100.", "relaxations with a learned potential, and not DFT (170 atoms): 3 s on one shared H100.", "rev-vdW-DF2 relaxation of a slab in our DFT code, 4 runs (170 atoms): 210 to 326 s each on 16 vCPUs (AMD EPYC).", "rev-vdW-DF2 single point on a slab in our DFT code, with a search for lower electronic states, 4 runs (170 to 180 atoms): 59 to 435 s each on 16 vCPUs (AMD EPYC, Intel Xeon).", "a search for a fragment's poses with the learned potential PET-MAD (120 atoms): 1,030 s on 16 vCPUs (AMD EPYC).", "a search for a step's saddles with the learned potential PET-MAD, 2 runs (120 to 180 atoms): 2,025 to 3,913 s each on 16 vCPUs (AMD EPYC, Intel Xeon).", "a search for a fragment's poses among spectators with the learned potential PET-MAD (180 atoms): 2,314 s on 16 vCPUs (Intel Xeon).", "rev-vdW-DF2 search for a saddle and its ends in our DFT code, with the learned potential PET-MAD choosing the steps (180 atoms): 1,584 s on 16 vCPUs (AMD EPYC).", "r²SCAN+rVV10 single point on a slab in our DFT code, with a search for lower electronic states, 2 runs (170 to 180 atoms): 388 to 474 s each on 16 vCPUs (Intel Xeon).", "optB88-vdW single point on a slab in our DFT code, with a search for lower electronic states, 2 runs (170 to 180 atoms): 115 to 120 s each on 16 vCPUs (Intel Xeon).", "RPBE single point on a slab in our DFT code, with a search for lower electronic states, 2 runs (170 to 180 atoms): 101 to 202 s each on 16 vCPUs (Intel Xeon).", "rev-vdW-DF2 force constants of an adsorbate by finite differences in our DFT code, 2 runs (180 atoms): 1,031 to 1,968 s each on 16 vCPUs (Intel Xeon)."]}